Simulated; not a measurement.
{"formula": "NbVCo2Ge2", "space_group": "Pm", "property": "Bader charges", "method": {"name": "r²SCAN, with Bader's analysis of the density", "program": "our DFT code", "known_error": "In our tests on over 100 crystals, our DFT code's and VASP's mean charges of an element differed by 0.01 e in the median, and by about 0.3 e at most, in perchlorates, where our DFT code's match a calculation with all the electrons."}, "notes": ["Sites are numbered by element in the order of the structure's list, and are given only where an element's atoms differ by 0.05 e or more.", "A Bader charge is not an oxidation state: in a salt it's usually smaller, and in an alloy it also counts how the atoms share the space.", "Our own script averages the atoms' charges, and gives any maximum of the density on a bond between two like atoms of a non-metal or metalloid to those atoms.", "The remaining notes are on the crystal's structure and ground state.", "r²SCAN puts the magnetic metals Cr, Fe and Co too low in energy beside many of their compounds, so one that has been made can seem unstable, most of all where that element is among its competing phases.", "In an intermetallic compound, boride, carbide or silicide of a transition metal, the gap in r²SCAN can be too wide as well as too narrow."], "values": {"mean_charges_e": {"Nb": 1.28, "V": 1.16, "Co": -0.83, "Ge": -0.39}, "charges_of_unlike_sites_e": {"Ge1": -0.34, "Ge2": -0.42, "Ge3": -0.33, "Ge4": -0.37, "Ge5": -0.47, "Ge6": -0.38, "Ge7": -0.42, "Ge8": -0.38}, "mean_basin_volumes_Å3": {"Nb": 13.8, "V": 10.6, "Co": 13.9, "Ge": 17.3}}, "structure": {"cell": {"a": 7.884, "b": 3.943, "c": 11.825, "beta": 109.45}, "sites": [["Nb", "1a", 0, 0, 0], ["Nb", "1a", 0.2496, 0, 0.4972], ["Nb", "1a", 0.5022, 0, 0.0009], ["Nb", "1b", 0.1238, 0.5, 0.747], ["V", "1a", 0.7498, 0, 0.4989], ["V", "1b", 0.3763, 0.5, 0.251], ["V", "1b", 0.6264, 0.5, 0.7488], ["V", "1b", 0.8759, 0.5, 0.2503], ["Co", "1a", 0.0541, 0, 0.6192], ["Co", "1a", 0.3168, 0, 0.1299], ["Co", "1a", 0.5677, 0, 0.6243], ["Co", "1a", 0.8153, 0, 0.131], ["Co", "1b", 0.1865, 0.5, 0.3692], ["Co", "1b", 0.4427, 0.5, 0.8715], ["Co", "1b", 0.6865, 0.5, 0.3745], ["Co", "1b", 0.9309, 0.5, 0.872], ["Ge", "1a", 0.1257, 0, 0.2491], ["Ge", "1a", 0.3805, 0, 0.7473], ["Ge", "1a", 0.6276, 0, 0.2546], ["Ge", "1a", 0.8692, 0, 0.7465], ["Ge", "1b", 0.2523, 0.5, 0.0024], ["Ge", "1b", 0.5058, 0.5, 0.4993], ["Ge", "1b", 0.7518, 0.5, 0.0024], ["Ge", "1b", 0.9924, 0.5, 0.4937]], "relaxed_in": "r²SCAN", "starting_structure": "a calculated one from the Open Quantum Materials Database"}, "ground_state": {"method": "r²SCAN", "program": "our DFT code", "energy_above_hull_meV_per_atom": 15, "magnetic_order": "none"}, "run_times": {"this_property": ["Our DFT code, r²SCAN single point with Bader charges (24 atoms, 120 k-points): 83 s on 16 vCPUs (AMD EPYC)."]}}